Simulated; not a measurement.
{"formula": "DyNiGe", "space_group": "Pnma", "property": "electron–phonon coupling and superconductivity", "method": {"name": "Harmonic phonons and their coupling to the electrons by linear response in r²SCAN, without spin–orbit coupling, and then the isotropic Eliashberg equations, with an assumed μ* of 0.13, the conventional value (arXiv:cond-mat/9604124), which we take at the phonons' root mean square energy", "program": "our DFT code", "known_error": "In our tests on 39 superconductors it gave 0.3 to 5.5 times the measured transition temperature, and typically 1.3 times, on 20 its λ was typically 1.5 times the value inferred from experiment, and a few metals that hardly superconduct, or don't, got transitions of up to 12 K, but no crystal in those tests has 4f moments."}, "notes": ["The mesh of phonons stands for a supercell 11 Å wide. The electrons' smearing of 0.4 eV, with which the phonons were calculated, can hide a weak charge-density wave. For the sums over the Fermi surface, the phonons and their coupling were interpolated onto a much denser mesh.", "With an eighth of the points on the mesh for the Fermi surface, λ comes out within 1%, and the transition within 0.1 K. The full mesh's density of states is within 3% of the converged one. The phonons' own mesh wasn't refined. At q = (0, 0, 0.5), q = (0, 0.5, 0.5), q = (0.5, 0, 0.5) and q = (0.5, 0.5, 0.5) in the reciprocal axes of the cell that is given, where a distortion would double the primitive cell, the phonons are merely interpolated, so an instability there could be missed.", "The 4f moments of Dy, which would break the pairs and could remove any transition, are left out.", "In our test, V and two compounds of Ni got three to five times their measured transitions, and other crystals that are rich in V, Cr or Ni may too.", "Our own script gets the gap at 0 K, which is Δ and not 2Δ, from the isotropic transition by Mitrović's fit, the coherence length from that gap, and the penetration depth from λ and the plasma energy, as means over directions for a crystal without defects.", "The remaining notes are on the crystal's structure and ground state.", "Dy is calculated as trivalent, with its 4f electrons held in the core, so their moment and levels are left out. Its PAW file is pslibrary's, regenerated with an added f projector that was set by agreement with VASP."], "caution": "Some of these results are doubtful; see the notes after them.", "structure": {"cell": {"a": 6.907, "b": 4.204, "c": 7.219}, "sites": [["Dy", "4c", 0.0084, 0.25, 0.2072], ["Ni", "4c", 0.3086, 0.25, 0.9189], ["Ge", "4c", 0.1975, 0.25, 0.5891]], "relaxed_in": "r²SCAN", "starting_structure": "a calculated one from the Materials Project"}, "values": {"electron_phonon_coupling_lambda": 0.47, "lambda_by_the_element_that_moves": {"Dy": 0.21, "Ni": 0.15, "Ge": 0.11}, "three_lowest_branches_share_of_lambda_percent": 16, "most_strongly_coupled_share_of_the_zone_that_gives_half_of_lambda_percent": 46, "superconducting_temperature_without_4f_moments_K": 0.7, "superconducting_temperature_at_other_mu_star_without_4f_moments_K": {"0.10": 1.3, "0.16": 0.32}, "superconducting_temperature_anisotropic_without_4f_moments_K": 0.76, "superconducting_temperature_by_mcmillans_formula_without_4f_moments_K": 0.78, "superconducting_temperature_by_allen_and_dynes_formula_without_4f_moments_K": 0.8, "superconducting_gap_without_4f_moments_meV": 0.11, "london_penetration_depth_without_4f_moments_nm": 66, "coherence_length_without_4f_moments_nm": 530, "sommerfeld_coefficient_with_phonon_enhancement_mJ_per_K2_per_mol_of_formula_units": 5.8, "states_of_both_spins_at_fermi_level_per_eV_per_atom": 0.56, "plasma_energy_eV": 3.6, "root_mean_square_fermi_speed_1e6_m_per_s": 0.39, "coupling_weighted_logarithmic_mean_phonon_energy_meV": 14, "coupling_weighted_root_mean_square_phonon_energy_meV": 16, "lambda_times_mean_square_phonon_energy_meV2": 110, "phonon_energy_below_which_half_of_lambda_lies_meV": 13, "highest_phonon_energy_meV": 29}, "ground_state": {"method": "r²SCAN", "program": "our DFT code", "energy_above_hull_meV_per_atom": 0, "magnetic_order_without_4f_moments": "none"}, "notes_on_the_results": {"notes": ["The anisotropic transition temperature is from equations that let the gap vary over the Fermi surface, and follow the density of states away from the Fermi level. At a quarter of that temperature, the middle 90% of the states at the Fermi level have gaps of 0.087 to 0.141 meV, a spread of 48% of their mean. With a transition under 1 K, that spread is unsure, and isn't among the values.", "The remaining notes are on the crystal's structure and ground state.", "Learned potentials relaxed some other structures of this formula and put them higher, and DFT didn't calculate them, so one may still be lower."]}, "run_times": {"this_property": ["Our DFT code, r²SCAN single point, 2 runs (12 atoms): 19 s (48 k-points) and 63 s (400 k-points) on 4 vCPUs (Intel Xeon).", "Our DFT code, r²SCAN relaxation (12 atoms, 180 k-points, 2 steps): 8 s on 16 vCPUs (AMD EPYC).", "Our DFT code, r²SCAN DFPT electron–phonon coupling with its ground state, Boltzmann resistivity and Eliashberg equations (12 atoms, 216 k-points, 8-point q-mesh, 4,096-point fine k- and q-mesh): 60 min on 60 vCPUs (Intel Xeon).", "Together these used 60 vCPU-hours."]}}